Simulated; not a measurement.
{"formula": "YPS", "space_group": "Pnma", "property": "point defect", "of": {"defect": "interstitial H"}, "method": {"name": "HSE06 supercell at one k-point, with the atoms held where r²SCAN left them after a search in PBEsol, and corrected for its size", "program": "VASP 6.6.1, with our DFT code for the band gap and the permittivities, and pydefect 0.10.1 for the correction", "known_error": "Hydrogen's levels were 0.09 eV from measured ones on average in eight semiconductors."}, "notes": ["Charges from +1 to −1 were calculated, in a supercell of 96 atoms whose images lie 10.8 Å apart. There, at one mean-value k-point, away from Γ, VASP relaxed 15 defect structures with PBEsol, and then, with r²SCAN, the best at each charge that the defect held. A relaxation stops, often at its first step in the second functional, once it is predicted to gain under 4 meV more in the first or 8 meV in the second, and that gain is counted. One that runs out of steps may have up to 50 meV left. The size correction (after Kumagai and Oba) uses a static permittivity of 15.5 to 19.5 by axis, from our DFT code's perturbation theory with r²SCAN. That functional gives this crystal a direct gap of only 0.55 eV, so the permittivity is a rough one, from a coarse k-mesh that avoids the points of high symmetry.", "Only its likeliest places were calculated, so a lower one may have been missed. Only the nearest neighbours are listed, so longer bonds may be left out.", "A shallow level's depth isn't the hybrid's own, since the model takes its mass and permittivity from the study in r²SCAN."], "caution": "Some of these results are doubtful; see the notes after them.", "values": {"host_band_gap_eV": 0.9, "stable_charges": [1, 0], "transition_levels": [{"charges": "+1/0", "above_valence_band_eV": 0.89, "below_conduction_band_eV": 0.01, "kind": "shallow donor"}]}, "structure": {"cell": {"a": 5.378, "b": 5.335, "c": 16.744}, "sites": [["Y", "4c", 0.0124, 0.25, 0.147], ["Y", "4c", 0.4855, 0.25, 0.8619], ["P", "8d", 0.2043, 0.5386, 0.9972], ["S", "4c", 0.0089, 0.25, 0.3162], ["S", "4c", 0.4867, 0.25, 0.6888]], "relaxed_in": "r²SCAN", "starting_structure": "a calculated one from the Materials Project"}, "ground_state": {"method": "r²SCAN", "program": "our DFT code", "energy_above_hull_meV_per_atom": 0, "magnetic_order": "none"}, "notes_on_the_results": {"notes": ["VASP then ran HSE06 on four of the defect's structures and on the perfect cell, with the atoms held. Those are the states that were stable in r²SCAN or might become so, and the hybrid hasn't tested any other charge. The valence-band top is the perfect cell's highest level, moved by r²SCAN's step from its k-point to the true top, and the gap of 0.9 eV is HSE06's by our DFT code.", "As the Fermi level rises through the gap, the defect's charge goes from +1 to 0. (+1/0) is shallow: no deeper state of its electron was found, and a hydrogen-like model with a calculated band mass of 0.34 free-electron masses binds it by roughly 0.015 eV. No negative state was found to be stable in the gap (though the crossing (+1/−1) lies only 0.20 eV inside the conduction band).", "Counting from the valence-band top, the study from r²SCAN's energies, in the same gap, has (+1/0) shallow, about 0.015 eV from the conduction-band bottom by a hydrogen-like model.", "At a charge of +1, it has 1 P at 1.45 Å.", "These further numbers aren't settled. Another state at a charge of 0 isn't counted, since a carrier has a wide orbital, which in so small a cell gains too much by exchange with itself. If it is counted, then by HSE06's own states, at +1, 0 and −1, (+1/0) lies 0.33 eV inside the conduction band. The energy of so spread an electron depends on the cell. At its one k-point, the perfect crystal's lowest empty level lies 0.62 eV above the conduction-band bottom, and the electron gains up to 0.07 eV by exchange with itself.", "The remaining notes are on the crystal's structure and ground state.", "At its size, the gap in r²SCAN is typically 20 to 40% too narrow, by our tests, and can be under half the real one."]}, "run_times": {"this_property": ["Our DFT code, r²SCAN single point (24 atoms, 18 k-points): 8 s on 4 vCPUs (AMD EPYC 9R45).", "Our DFT code, HSE06 single point with band energies (24 atoms, 36 k-points, bands at 3 k-points): 4.9 min on 32 vCPUs (Intel Xeon).", "Our DFT code, r²SCAN single point with band energies (24 atoms, 36 k-points, bands at 4 k-points): 21 s on 4 vCPUs (Intel Xeon).", "Our DFT code, r²SCAN DFPT permittivity and Born charges with their ground state (24 atoms, 18 k-points): 3.3 min on 16 vCPUs (Intel Xeon).", "Our DFT code, r²SCAN DFPT Γ-point phonons with their ground state (24 atoms, 18 k-points): 28 min on 16 vCPUs (Intel Xeon).", "pydefect, finite-size charge corrections, 25 runs: 2 to 6 s each on 4 vCPUs (AMD EPYC), summing to 72 s.", "Its runs, timed or not, include those on the perfect crystal, and the semilocal search for the defect's structures."]}}